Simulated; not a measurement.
{"formula": "Ba3OSe2", "space_group": "C2/c", "property": "band gap", "method": {"name": "HSE06, without phonons or spin–orbit coupling, but for the values that name the coupling", "program": "dft", "known_error": "In our tests on 150 semiconductors to which it gave 1 to 4 eV, HSE06 missed the measured gap by 0.3 eV on average, and was up to about 1 eV too narrow in ionic ones."}, "notes": ["HSE06's band edges were sought on its k-mesh, at points where the ground state's bands lie at or near their edges, and where its own levels pointed to a narrower gap. So a place that symmetry doesn't fix is usually taken from those bands, and is only rough.", "In our tests on 16 gaps under 4 eV, HSE06 with the coupling was 0.2 eV narrower than measured on average, and it can be 1 eV narrower in an ionic crystal.", "Coordinates of k are in the reciprocal axes of the conventional cell."], "structure": {"cell": {"a": 7.007, "b": 14.212, "c": 15.691, "beta": 94.71}, "sites": [["Ba", "4e", 0, 0.0137, 0.25], ["Ba", "4e", 0, 0.4003, 0.25], ["Ba", "8f", 0.185, 0.3245, 0.8684], ["Ba", "8f", 0.2363, 0.0975, 0.5318], ["O", "8f", 0.2224, 0.4958, 0.8416], ["Se", "8f", 0.2203, 0.2069, 0.3427], ["Se", "8f", 0.241, 0.1019, 0.9273]], "relaxed_in": "r²SCAN+rVV10", "starting_structure": "a calculated one from the Alexandria database"}, "values": {"band_gap_eV": 3.56, "gap_type": "direct", "valence_top_at": "near k = (0, 0.8, 0)", "conduction_bottom_at": "near k = (0, 0.8, 0)", "least_direct_gap_eV": 3.56, "band_gap_with_spin_orbit_eV": 3.49}, "ground_state": {"method": "r²SCAN+rVV10", "program": "dft", "energy_above_hull_meV_per_atom": 71, "band_gap_eV": 2.98, "magnetic_order": "none"}, "notes_on_the_results": {"notes": ["The valence bands are as high at the zone-boundary point k = (0, 1, 0.5), to within 0.01 eV.", "The gap with spin–orbit coupling is HSE06's, less the 0.07 eV that the coupling takes from the gap in r²SCAN on this structure."]}, "run_times": {"this_property": ["HSE06 single point with band energies (24 atoms, 12 k-points, bands at 5 k-points): 45 s on 32 vCPUs (AMD EPYC).", "r²SCAN single point (24 atoms, 16 k-points): 20 s on 4 vCPUs (AMD EPYC).", "r²SCAN single point (24 atoms, 75 k-points): 18 s on 16 vCPUs (AMD EPYC).", "r²SCAN single point with band energies, 3 runs (24 atoms, 16 k-points): from 12 s (bands at 9 k-points) to 22 s (bands at 39 k-points) on 16 vCPUs (AMD EPYC), summing to 47 s.", "r²SCAN+SOC single point with band energies (24 atoms, 16 k-points, with a search for the band edges over many further k-points): 43 s on 16 vCPUs (AMD EPYC).", "Together these used 54 vCPU-minutes.", "Of these, the runs added for a study of the band edges with spin–orbit coupling (methods run: r²SCAN, r²SCAN+SOC) used 30 vCPU-minutes.", "A calculation may also rest on runs that weren't added for it."]}}